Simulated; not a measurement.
{"title": "Selective deposition: a molecule's loss from a full layer of SiMe₃(NMe₂) [(dimethylamino)trimethylsilane] on hydroxylated wurtzite ZnO(0001), with 5.6 bridging OH per nm², by heat", "notation": "A star marks what is bound to the surface. Where an atom or a bond is called the face's, it may be the layer's.", "scope": "Only a few sorts of loss were searched, and “the by-product” is whatever leaves the layer. The molecule's going back as it came isn't among them. A step that takes a proton of the face's was tried only for a molecule with one nearby. No other isomer of what leaves was searched.", "series": [{"series": "Selective deposition: a molecule's loss from a layer of SiMe₃(NMe₂) [(dimethylamino)trimethylsilane] on each surface, by heat", "what_changes": "the surface"}, {"series": "Selective deposition: a molecule's loss from a layer of each inhibitor on hydroxylated wurtzite ZnO(0001), with 5.6 bridging OH per nm², by heat", "what_changes": "the inhibitor"}], "method": {"slab": "The slab was cut from the bulk crystal, with 4 bilayers, of which the lowest 2 are held. It has one OH for every two top Zn, at places that were sought with the learned potential PET-MAD and ranked in r²SCAN+rVV10. Its back has H on half of the O, which fills its bands. Its pattern was then repeated in a wider cell. It carries a layer of SiC₃H₉ from SiMe₃(NMe₂), held by Si–O bonds, in place of some of the face's H (SiMe₃(NMe₂) + H* → SiC₃H₉* + C₂H₇N), with 4 in the cell, or 2.8 per nm². Learned potentials proposed that packing, and it's full by our own criterion. For each sort of loss up to three molecules were tried, from the half that the potential finds better held (or the nearest pairs, for a disulfide), and the easiest is given. A weaker one may go sooner, and the last ones later. For this record DFT relaxed all but the 72 held atoms of the slab's 200 (Zn₆₄Si₄C₁₂H₄₈O₇₂), in a periodic cell of 12.90 by 12.90 Å at 120° (1.44 nm²) that is 30 Å high.", "dft": "Plane-wave PAW DFT in our DFT code, with a cutoff of 540 eV (around which the plane waves fade out), the Γ point alone, Gaussian smearing of 0.01 eV and a dipole correction. Each gas is one molecule in a box, at the same cutoff. Structures were converged on r²SCAN+rVV10's own forces, to 0.03 eV/Å unless a doubt says otherwise, by our optimiser, in which a learned potential only chooses the next point. Each energy is then a single point with a search for lower electronic states, magnetic ones included. The values in HSE06-D3(BJ), optB88-vdW and rev-vdW-DF2 are such single points on r²SCAN+rVV10's structures, and not those methods' own minima or saddles. VASP 6.6.1 repeated r²SCAN+rVV10's single points, with its own PAW datasets and a cutoff of 600 eV. ωB97M-V was run only where r²SCAN+rVV10 gives the slab a gap of over 1.2 eV in all the states concerned.", "search_for_reactions": "The sorts of reaction were chosen by rule, from the molecule's groups and the face's sites. Each was searched with the potential PET-MAD (PET-MAD-S 1.6, learned from r²SCAN without spin), with D3(BJ) added, from many conformers at a few sites of each kind, by climbing from half-made bonds and by driving them. DFT followed the likeliest paths of the likeliest sorts, going by their tops and by how firmly their products are held. A product is its own path's, and a lower one may lie at another site. A saddle has a negative curvature in DFT, and was followed down on both sides. No barrier was searched for between the layer and a path's own start. A lower path, or another reaction altogether, may exist.", "warnings": "The optimiser's points go through the program's interface for dynamics, which can warn of a trajectory's energy whenever the search jumps to an unrelated structure. A real change of electronic state at a given structure shows against its single point, and is then listed as a doubt.", "states": "All of these are r²SCAN+rVV10's, unless a key names another method. An atom's number is its place in the cell, and a bonded neighbour is any atom within about 1.3 times the sum of the covalent radii, which at a saddle can be a mere contact. Energies count from the surface before the step, with any arriving gas far away. An imaginary wavenumber is from DFT's curvature along a direction that the optimiser's model gave, so its size is a lower limit. A slab's gap and edges are those of the whole thin slab at its k-points, surface states and underside included, so they aren't the material's own. Where a molecule has no bound empty level, its LUMO is a state of its box. The dipole is the whole cell's, and is positive where its positive end is on top. Lists of vibrations hold the other atoms still, and so can give a smaller imaginary one. Positions are those of the molecule and the atoms that hold it, with the vacuum along +z."}, "known_errors": ["This method's transition states missed our check against measurements: r²SCAN+rVV10 put 18 of 19, mostly of small molecules on silicon and metals, lower against the gas than experiments do, and was off by 0.38 eV on average (76% of their mean size, or 3.7 decades in a rate at 250 °C), and rev-vdW-DF2 by 0.30 eV (59%). A second check judged r²SCAN+rVV10's mean errors by pass marks that we fixed beforehand. Its measurements are mostly of small molecules, and its desorptions mostly of weakly bound ones, near 200 K. The 55 free-energy barriers to desorption from metals were 22% off, mostly too high, which passes, but is no better than guessing one value for all (rev-vdW-DF2 was 30% off, mostly too low, and misses). Without Au and Ag r²SCAN+rVV10's error is 32%, which would miss. The 31 on bare oxides and graphite were 18% off, which passes (rev-vdW-DF2 was 29% off, and misses). The 20 prefactors of desorption were 1.5 decades off, mostly too high, which only just passes, but is no better than guessing one value for all. The 16 free-energy barriers to a first reaction on metals were 26% off, mostly too low, which misses (rev-vdW-DF2 was 26% off, mostly too low, and misses). The 14 free-energy barriers to a layer's decomposition on metals were 51% off, mostly too high, which misses, and is no better than guessing one value for all (rev-vdW-DF2 was 50% off, and misses). The worst was four times too high, in a perfect layer that left its fragments no free site, and 3 more layers gave no value. The 10 chances that a precursor reacts at a collision were 4.2 decades off, too high in 8, which misses, and is no better than guessing one value for all (rev-vdW-DF2 was 4.0 decades off, too high in 8, and misses). About half of those references are our estimates from the dose that saturates a face, whereas the calculation is for its best site. The 12 chances that H₂ or CH₄ reacts at a collision with a metal were 1.6 decades off, too high in 12, which passes (rev-vdW-DF2 was 1.0 decades off, too high in 10, and passes). The 43 full layers' densities were 27% off, which misses. On metals the outcome was right for 42 of 43 molecules that react on heating, and 18 of 27 that leave whole, which misses. Another 5 of its slowest cases hadn't ended. No rate was checked for a precursor of Mo, Ru or Hf, on a native oxide, or for any precursor on a layer.", "Outside the rates, energies are electronic ones, extrapolated to no smearing, with no zero-point, thermal or entropy terms and no spin–orbit coupling. They hold for this slab and coverage, and the slab's size wasn't varied for this case.", "The layer is one small, perfect patch, and its neighbours' rearranging adds noise to every energy. A molecule beside a gap, a step or an earlier loss may go much sooner. One that has made further bonds to the face or to its neighbours, which this layer leaves out, may go much later.", "These are calculated steps on ideal slabs, and no forecast of whether or where a film grows, even where the methods agree. A rule that we built on such steps called 22 of 50 published cases of selective deposition rightly (44%), where always saying “no selectivity” gets 25."], "doubts": ["The slab is undoped, so the field of the crystal's spontaneous polarisation isn't screened by carriers."], "reactions": [{"sort": "leaving with a proton of the face's", "equation": "C₃H₉OSi* + H* → C₃H₁₀OSi", "reacting_bonds": {"where_the_path's_search_began": "with the proton of an OH bonded to three Zn, for the second molecule that was tried", "bonds_to_form": ["H147–O141"], "bonds_to_break": ["O143–H147"], "bonds_free_to_break_or_stay": ["O141–Zn121", "O141–Zn133"]}, "outcome": "One saddle was found on the path.", "doubts": ["Some of these results are doubtful; see the notes after them."], "values": [{"quantity": "energy of the highest saddle, from the surface before it", "eV": {"r²SCAN+rVV10": 1.57, "HSE06-D3(BJ)": 1.59, "optB88-vdW": 1.4, "rev-vdW-DF2": 1.36, "r²SCAN+rVV10 in VASP": 1.57}, "agreement": "The slab's 4 methods with dispersion agree on the sign, and span 0.23 eV, or 15% of r²SCAN+rVV10's value."}, {"quantity": "reaction energy with all the products on the surface, from the surface before it", "eV": {"r²SCAN+rVV10": 1.19, "HSE06-D3(BJ)": 1.17, "optB88-vdW": 1.01, "rev-vdW-DF2": 0.95, "r²SCAN+rVV10 in VASP": 1.18}, "agreement": "The slab's 4 methods with dispersion agree on the sign, and span 0.24 eV, or 20% of r²SCAN+rVV10's value."}, {"quantity": "reaction energy with the by-product in the gas, from the surface before it", "eV": {"r²SCAN+rVV10": 2.76, "HSE06-D3(BJ)": 2.84, "optB88-vdW": 2.65, "rev-vdW-DF2": 2.33, "r²SCAN+rVV10 in VASP": 2.78}, "agreement": "The slab's 4 methods with dispersion agree on the sign, and span 0.51 eV, or 18% of r²SCAN+rVV10's value."}, {"quantity": "desorption energy of the by-product, which includes the surface's relaxation afterwards, with no barrier searched for", "eV": {"r²SCAN+rVV10": 1.57, "HSE06-D3(BJ)": 1.67, "optB88-vdW": 1.64, "rev-vdW-DF2": 1.37, "r²SCAN+rVV10 in VASP": 1.6}, "agreement": "The slab's 4 methods with dispersion agree on the sign, and span 0.30 eV, or 19% of r²SCAN+rVV10's value."}], "states": [{"state": "the path's start", "is": "a minimum", "energy_eV": 0.33, "lengths_Å": {"H147–O141": 1.91, "O143–H147": 0.98, "O141–Zn121": 3.87, "O141–Zn133": 1.91}, "other_bonds_since_the_reactants": "Zn123–O141 and Zn125–O143 parted"}, {"state": "the saddle", "is": "a saddle", "energy_eV": 1.57, "lengths_Å": {"H147–O141": 0.97, "O143–H147": 3.24, "O141–Zn121": 4.07, "O141–Zn133": 2.17}, "angles_deg": {"O143–H147–O141": 96, "Zn121–O141–H147": 146, "Zn133–O141–H147": 101}, "imaginary_wavenumber_per_cm": 142, "bonded_neighbours_Å": {"Zn121": "O117 1.94, O110 1.94, O112 2.01, O139 2.26", "Zn133": "O119 1.90, O109 1.91, O117 1.92, O141 2.17", "O141": "H147 0.97, Si175 1.70, Zn133 2.17", "O143": "Zn123 1.99, Zn135 1.99, Zn125 2.02", "H147": "O141 0.97"}, "bader_charges_e": {"Zn121": 1.3, "Zn133": 1.3, "O141": -1.42, "O143": -1.23, "H147": 0.59}, "gap_eV": {"r²SCAN+rVV10": 1.24, "HSE06-D3(BJ)": 2.4}, "dipole_e_Å": -0.09, "other_bonds_since_the_reactants": "Zn123–O141 parted"}, {"state": "the path's end", "is": "a minimum", "energy_eV": 1.19, "lengths_Å": {"H147–O141": 1.02, "O143–H147": 4.58, "O141–Zn121": 4.1, "O141–Zn133": 2.06}, "bonded_neighbours_Å": {"Zn121": "O117 1.94, O110 1.96, O112 2.01, O139 2.21", "Zn133": "O119 1.90, O109 1.92, O117 1.94, O141 2.06", "O141": "H147 1.02, Si175 1.68, Zn133 2.06", "O143": "Zn123 1.98, Zn135 1.99, Zn125 1.99", "H147": "O141 1.02"}, "bader_charges_e": {"Zn121": 1.3, "Zn133": 1.31, "O141": -1.5, "O143": -1.23, "H147": 0.65}, "gap_eV": {"r²SCAN+rVV10": 1.2, "HSE06-D3(BJ)": 2.33}, "dipole_e_Å": -0.26, "other_bonds_since_the_reactants": "Zn123–O141 and Zn132–O140 parted"}, {"state": "the surface after the step", "is": "a minimum", "bonded_neighbours_Å": {"Zn121": "O117 1.97, O110 1.97, O112 2.00, O139 2.10", "Zn133": "O119 1.86, O109 1.87, O117 1.89", "O143": "Zn123 1.97, Zn135 1.98, Zn125 2.00"}, "bader_charges_e": {"Zn121": 1.3, "Zn133": 1.24, "O143": -1.22}, "gap_eV": {"r²SCAN+rVV10": 1.14, "HSE06-D3(BJ)": 2.27}, "band_edges_from_the_vacuum_eV": {"r²SCAN+rVV10": {"highest_filled": -4.76, "lowest_empty": -3.62}, "HSE06-D3(BJ)": {"highest_filled": -5.44, "lowest_empty": -3.17}}, "dipole_e_Å": -0.33}, {"state": "the leaving gas", "is": "a molecule of SiC₃H₁₀O", "lengths_Å": {"H147–O141": 0.96}, "bonded_neighbours_Å": {"O141": "H147 0.96, Si175 1.66", "H147": "O141 0.96"}, "bader_charges_e": {"O141": -1.43, "H147": 0.58}, "homo_lumo_gap_eV": {"r²SCAN+rVV10": 6.59, "HSE06-D3(BJ)": 6.97}}], "vibrations_at_its_top": {"method": "r²SCAN+rVV10, harmonic, with imaginary wavenumbers written as negative", "moving_atoms": "C3H10O2Si", "zero_point_energy_less_the_reactants_eV": -0.01, "wavenumbers_per_cm": [3764, 3101, 3097, 3093, 3091, 3085, 3073, 3012, 3002, 2973, 1468, 1452, 1447, 1441, 1437, 1428, 1272, 1266, 1256, 1031, 871, 861, 849, 760, 757, 745, 698, 687, 672, 618, 426, 391, 379, 326, 281, 248, 224, 218, 201, 176, 155, 129, 127, 102, 81, 56, 46, -178]}, "positions_Å": {"the saddle": "O109 1.50 0.82 14.86; O110 8.09 0.82 14.90; O112 6.34 3.65 15.08; O117 4.74 0.90 14.70; O119 3.18 3.57 14.64; Zn121 6.40 1.67 15.36; Zn123 4.56 4.71 15.51; Zn125 3.04 7.20 15.63; Zn133 3.12 1.77 15.23; Zn135 1.70 4.67 15.46; O139 6.25 -0.17 16.67; O141 2.88 2.06 17.36; O143 3.10 5.45 16.64; H147 2.01 2.49 17.38; Si175 3.75 2.36 18.79; C176 5.52 2.67 18.33; H177 5.98 1.79 17.89; H178 5.60 3.51 17.64; H179 6.09 2.94 19.23; C180 3.00 3.86 19.58; H181 3.61 4.21 20.42; H182 1.99 3.68 19.96; H183 2.97 4.65 18.82; C184 3.61 0.81 19.82; H185 2.57 0.61 20.09; H186 4.18 0.89 20.74; H187 3.98 -0.05 19.26", "the surface after the step": "O109 1.48 0.83 14.85; O110 8.10 0.81 14.91; O112 6.34 3.64 15.11; O117 4.75 0.91 14.65; O119 3.18 3.61 14.65; Zn121 6.40 1.66 15.42; Zn123 4.58 4.72 15.56; Zn125 3.06 7.20 15.62; Zn133 3.09 1.77 14.93; Zn135 1.69 4.69 15.50; O139 6.18 0.00 16.68; O143 3.11 5.48 16.63"}, "notes_on_the_results": {"doubts": ["At the saddle none of the step's own bonds is clearly forming or breaking: each is either well beyond a bond's length or little changed by the unstable mode, in which H147 moves most. So it's either a very loose saddle or that of another motion on the way, such as a group's turning. Values that rest on it are this path's, and a better path may lie lower."]}}], "rates": {"about": "Rates are by transition-state theory, from each named method's energies on r²SCAN+rVV10's structures, with a value for each temperature. The spread is the range of the methods' logarithms. rev-vdW-DF2 and optB88-vdW are close kin, so their agreement shows little. Gases are ideal, with their translation, rigid rotation, symmetry number and spin. Calculated vibrations are r²SCAN+rVV10's harmonic ones, of the whole molecule and of the surface's light atoms that it engages. A small imaginary one counts as real, and any under 50 cm⁻¹ is raised to that. Every site is taken to cover 0.2 nm², to match the calculated one, to ignore its neighbours and to trap each molecule that strikes it while it's empty. Desorption follows from that by detailed balance. “At once” marks a constant over kT/h, about 10¹³ s⁻¹, where this theory fails and no spread is given. A reaction's rate is how fast an unreacted site is converted for good, if that were its only reaction. A layer's group that leaves as a molecule counts as lost only once it's in the gas. Tunnelling, other conformers and a weakly bound molecule's free gliding are left out, so the spread isn't the whole error. These are single steps on an ideal face, and not rates of growth.", "celsius": [150, 250, 350, 450], "reactions": [{"equation": "C₃H₉OSi* + H* → C₃H₁₀OSi", "vibrations": "calculated", "over_its_transition_state": {"log10_prefactor_per_second_at_250_C": 13.2, "arrhenius_activation_energy_eV_at_250_C": {"r²SCAN+rVV10": 1.58, "rev-vdW-DF2": 1.37, "optB88-vdW": 1.41, "HSE06-D3(BJ)": 1.6}, "log10_rate_constant_per_second": {"r²SCAN+rVV10": [-5.6, -2.0, 0.5, 2.2], "rev-vdW-DF2": [-3.0, 0.1, 2.2, 3.7], "optB88-vdW": [-3.5, -0.3, 1.8, 3.4], "HSE06-D3(BJ)": [-5.9, -2.2, 0.3, 2.1], "spread": [2.9, 2.3, 1.9, 1.6]}}, "log10_reverse_rate_constant_per_second": {"r²SCAN+rVV10": [8.6, 9.5, 10.1, 10.6], "rev-vdW-DF2": [8.3, 9.3, 9.9, 10.4], "optB88-vdW": [8.5, 9.4, 10.0, 10.5], "HSE06-D3(BJ)": [8.0, 9.0, 9.7, 10.2], "spread": [0.6, 0.5, 0.4, 0.4]}, "desorption_of_its_by_product": {"log10_prefactor_per_second_at_250_C": 18.2, "arrhenius_activation_energy_eV_at_250_C": {"r²SCAN+rVV10": 1.5, "rev-vdW-DF2": 1.3, "optB88-vdW": 1.56, "HSE06-D3(BJ)": 1.59}, "log10_rate_constant_per_second": {"r²SCAN+rVV10": [0.4, 3.8, 6.1, 7.8], "rev-vdW-DF2": [2.8, 5.8, 7.7, 9.2], "optB88-vdW": [-0.4, 3.2, 5.6, 7.3], "HSE06-D3(BJ)": [-0.8, 2.9, 5.3, 7.1], "spread": [3.6, 2.9, 2.4, 2.1]}}, "log10_rate_per_site_per_second": {"r²SCAN+rVV10": [-13.7, -7.6, -3.5, -0.6], "rev-vdW-DF2": [-8.5, -3.4, 0.0, 2.4], "optB88-vdW": [-12.4, -6.5, -2.6, 0.2], "HSE06-D3(BJ)": [-14.6, -8.4, -4.1, -1.1], "spread": [6.1, 5.0, 4.1, 3.5]}}]}, "run_times": ["r²SCAN+rVV10 relaxation in our DFT code, with the learned potential PET-MAD choosing the steps, 2 runs (185 to 200 atoms): 157 to 214 s each on 16 vCPUs (AMD EPYC, Intel Xeon).", "r²SCAN+rVV10 single point in our DFT code, with a search for lower electronic states, 7 runs (185 to 200 atoms): 129 to 329 s each on 16 vCPUs (AMD EPYC, Intel Xeon).", "search for the step's paths with the learned potential PET-MAD and D3(BJ) (200 atoms): 5,721 s on 32 vCPUs (AMD EPYC).", "r²SCAN+rVV10 search for saddles and their ends in our DFT code, with the learned potential PET-MAD choosing the steps (200 atoms): 2,122 s on 16 vCPUs (Intel Xeon).", "r²SCAN+rVV10 relaxation of a molecule in our DFT code, with the learned potential PET-MAD choosing the steps (15 atoms): 59 s on 8 vCPUs (Intel Xeon).", "r²SCAN+rVV10 single point of a molecule in our DFT code, with a search for lower electronic states (15 atoms): 94 s on 8 vCPUs (Intel Xeon).", "rev-vdW-DF2 single point of a molecule in our DFT code, with a search for lower electronic states (15 atoms): 29 s on 8 vCPUs (AMD EPYC).", "optB88-vdW single point of a molecule in our DFT code, with a search for lower electronic states (15 atoms): 84 s on 8 vCPUs (Intel Xeon).", "HSE06-D3(BJ) single point of a molecule in our DFT code, with a search for lower electronic states (15 atoms): 34 s on 8 vCPUs (AMD EPYC).", "rev-vdW-DF2 single point in our DFT code, with a search for lower electronic states (200 atoms): 75 s on 16 vCPUs (AMD EPYC).", "optB88-vdW single point in our DFT code, with a search for lower electronic states (200 atoms): 75 s on 16 vCPUs (AMD EPYC).", "HSE06-D3(BJ) single point in our DFT code, with a search for lower electronic states (200 atoms): 391 s on 16 vCPUs (AMD EPYC).", "rev-vdW-DF2 single points on 3 structures in our DFT code, with a search for lower electronic states (200 atoms): 399 s on 16 vCPUs (AMD EPYC).", "optB88-vdW single points on 3 structures in our DFT code, with a search for lower electronic states (200 atoms): 403 s on 16 vCPUs (AMD EPYC).", "HSE06-D3(BJ) single points on 3 structures in our DFT code, with a search for lower electronic states (200 atoms): 1,087 s on 16 vCPUs (AMD EPYC).", "r²SCAN+rVV10 force constants by finite differences in our DFT code, 9 runs (185 to 200 atoms): 296 to 2,720 s each on 16 vCPUs (Intel Xeon).", "r²SCAN+rVV10 force constants by finite differences in our DFT code (15 atoms): 513 s on 8 vCPUs (AMD EPYC)."]}